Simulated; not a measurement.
{"formula": "Bi14Mo5O36", "space_group": "C2", "property": "refractive index and optical absorption", "method": {"name": "r²SCAN by independent particles, moved to HSE06's gap, without excitons, local fields, phonons or spin–orbit coupling", "program": "dft", "known_error": "In our tests on 54 crystals with direct gaps over 1.2 eV, it missed the refractive index measured below the gap by 3% on average, while Abbe numbers were about a quarter too high, and absorption near the edge was often only half the measured."}, "notes": ["If p, d or f levels of Bi form a band edge, spin–orbit coupling mixes them, which can brighten a weak or forbidden transition, though not one that parity forbids.", "The onsets share the error of HSE06's gap. In our tests on 25 oxides of early transition metals to which it gave 2 to 4 eV, HSE06 missed the measured gap, mostly an edge of absorption, by 0.4 eV on average, and was usually too wide.", "Coordinates of k are in the reciprocal axes of the conventional cell."], "caution": "Some of these results are doubtful; see the notes after them.", "structure": {"cell": {"a": 34.482, "b": 5.665, "c": 8.664, "beta": 99.48}, "sites": [["Bi", "4c", 0.0262, 0.0002, 0.3269], ["Bi", "4c", 0.0518, 0.5, 0.6066], ["Bi", "4c", 0.1049, 0.4775, 0.2677], ["Bi", "4c", 0.1301, 0.9735, 0.5569], ["Bi", "4c", 0.1805, 0.008, 0.2253], ["Bi", "4c", 0.2101, 0.5618, 0.5322], ["Bi", "4c", 0.2414, 0.0035, 0.811], ["Mo", "2a", 0, 0.4903, 0], ["Mo", "4c", 0.0814, 0.9861, 0.9399], ["Mo", "4c", 0.1612, 0.516, 0.9008], ["O", "2b", 0, 0.213, 0.5], ["O", "2b", 0, 0.71, 0.5], ["O", "4c", 0.0136, 0.32, 0.8446], ["O", "4c", 0.0393, 0.6706, 0.0888], ["O", "4c", 0.0452, 0.8557, 0.7937], ["O", "4c", 0.0682, 0.1389, 0.1045], ["O", "4c", 0.0732, 0.2664, 0.4285], ["O", "4c", 0.0764, 0.7551, 0.4464], ["O", "4c", 0.1053, 0.1897, 0.8355], ["O", "4c", 0.1182, 0.7767, 0.0168], ["O", "4c", 0.1282, 0.6141, 0.7292], ["O", "4c", 0.1497, 0.213, 0.3778], ["O", "4c", 0.1525, 0.7272, 0.3924], ["O", "4c", 0.156, 0.3714, 0.0841], ["O", "4c", 0.1919, 0.3162, 0.819], ["O", "4c", 0.195, 0.7471, 0.9577], ["O", "4c", 0.1979, 0.9097, 0.625], ["O", "4c", 0.2317, 0.7316, 0.3423], ["O", "4c", 0.233, 0.2144, 0.3064]], "relaxed_in": "r²SCAN", "starting_structure": "a calculated one from the Materials Project"}, "values": {"refractive_index_at_long_wavelengths": 2.3, "electronic_permittivity": 5.29, "refractive_index_at_589_nm": 2.39, "refractive_index_at_589_nm_by_polarisation": {"at 16° from a": 2.37, "along b": 2.39, "at 25° from c": 2.41}, "birefringence_at_long_wavelengths": 0.024, "birefringence_at_589_nm": 0.033, "abbe_number": 19, "onset_of_direct_absorption_at_1_per_μm_eV": 3.71, "onset_above_band_gap_eV": 0.07, "onset_of_direct_absorption_at_10_per_μm_eV": 4.25, "direct_absorption_at_589_nm_per_μm": 0, "efficiency_of_an_ideal_solar_cell_0.5_μm_thick_by_direct_absorption_percent": 0.5}, "ground_state": {"method": "r²SCAN", "program": "dft", "energy_above_hull_meV_per_atom": 1, "magnetic_order": "none"}, "notes_on_the_results": {"notes": ["Every transition is moved up by 0.80 eV, which makes the least direct gap 3.66 eV, as in HSE06. That is also its band gap, to within 0.02 eV.", "The transition across r²SCAN's least direct gap, at the zone-boundary point k = (1, 0, −0.5), is forbidden or nearly so: its Kane energy 2|p|²/m is under 0.01 eV. The first transition at that point whose mean Kane energy is 1 eV or more lies 1.00 eV higher.", "The polarisations' onsets lie close together: their spread, from where one reaches 1 per μm to where all do, is 0.03 eV.", "Up to 11 eV, the mean ε₂, smoothed, has a peak of 7.4 at 8.3 eV.", "Spin–orbit coupling, which is left out, narrows the least direct gap by 0.14 eV, and may move the onsets by as much.", "The remaining notes are on the crystal's structure and ground state.", "Without spin–orbit coupling, a wide gap in r²SCAN of an oxide of Bi is typically within about 10% of the measured edge of absorption."]}, "run_times": {"this_property": ["HSE06 single point with band energies (55 atoms, 15 k-points, bands at 6 k-points): 11 min on 32 vCPUs (AMD EPYC).", "r²SCAN single point with independent-particle optics, 2 runs (55 atoms, 25 k-points): 66 s (1 k-point for the optics, 113 empty bands) and 27 min (198 empty bands) on 16 vCPUs (AMD EPYC).", "Together these used 13 vCPU-hours."]}}